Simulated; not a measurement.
{"formula": "Rb3Sc(PO4)2", "space_group": "P-3m1", "property": "relaxed structure and formation energy", "method": {"name": "r²SCAN", "program": "dft", "known_error": "On oxides and halides in our tests, it missed measured formation enthalpies by 0.07 eV per atom and volumes by 1% on average. Its competing phases and elements may have used any of our builds. Put on one zero, their energies agreed within 0.13 meV per atom in nine of ten, but about one magnetic run in fifty ended in another state."}, "notes": ["A learned potential took the relaxation's first steps, and DFT finished it. No distortion of lower symmetry was looked for, except any that an order of spins or orbitals brings, so the crystal may be unstable against one.", "The hull is built from a list of measured and predicted phases of these elements, in the same method. Most of those were relaxed by a learned potential and then loosely by DFT, which in a few left the potential's cell as it was.", "In our tests the cohesive energies of 22 transition metals missed by 0.4 eV per atom on average, and a compound carries its elements' errors in proportion.", "A label such as Rb1 counts that element's sites, in the structure's order.", "The formation energy is relative to bcc Rb, hcp Sc (ferromagnetic in r²SCAN, unlike the real metal; the moments lower that metal by about 40 meV per Sc atom), black P (measured enthalpies usually start from red P or else from white P, which lies higher) and O₂ molecules.", "The gap in r²SCAN is typically 20 to 30% too narrow, by our tests."], "caution": "Some of these results are doubtful; see the notes after them.", "values": {"formation_energy_eV_per_atom": -2.759, "energy_above_hull_meV_per_atom": 0, "cohesive_energy_eV_per_atom": 5.31, "band_gap_eV": 4.82, "gap_is_direct": false, "least_direct_gap_eV": 4.87, "density_g_per_cm3": 3.83, "volume_Å3_per_atom": 15.21, "magnetic_order": "none", "dimensions_of_bonding": 3, "is_polar": false, "nearest_neighbours_Å": {"P–O": 1.52, "Sc–O": 2.1, "Rb–O": 2.74}, "neighbours": {"Rb1": "12 O (6 at 3.29 and 6 at 3.31 Å)", "Rb2": "7 O (1 at 2.74 and 6 at 2.90 Å) [3 more O at 3.40 Å]", "Sc": "6 O at 2.10 Å [ScO₆ octahedron]", "P": "4 O (1 at 1.52 and 3 at 1.55 Å)", "O1": "1 P at 1.52 Å and 4 Rb (1 at 2.74 and 3 at 3.29 Å)", "O2": "1 P at 1.55 Å, 1 Sc at 2.10 Å (P–O–Sc 165°) and 3 Rb (2 at 2.90 and 1 at 3.31 Å)"}, "shortest_distances_of_other_pairs_Å": {"Rb–P": 3.21, "Rb–Rb": 3.74, "Rb–Sc": 3.8}, "lowest_mixture_of_other_formulas": [{"formula": "RbScP2O7", "space_group": "P2_1/c", "share_of_atoms": 0.471, "formation_energy_eV_per_atom": -2.879, "structure_is_by_analogy": true}, {"formula": "Rb3PO4", "space_group": "Pnma", "share_of_atoms": 0.457, "formation_energy_eV_per_atom": -2.357, "structure_is_from": "the Materials Project"}, {"formula": "Sc2O3", "space_group": "Ia-3", "share_of_atoms": 0.071, "formation_energy_eV_per_atom": -3.857, "structure_is_from": "the Materials Project"}], "energy_above_that_mixture_meV_per_atom": -49}, "structure": {"cell": {"a": 5.53, "c": 8.039}, "sites": [["Rb", "1a", 0, 0, 0], ["Rb", "2d", "1/3", "2/3", 0.2427], ["Sc", "1b", 0, 0, 0.5], ["P", "2d", "1/3", "2/3", 0.7128], ["O", "2d", "1/3", "2/3", 0.9017], ["O", "6i", 0.1807, 0.8193, 0.6483]], "relaxed_in": "r²SCAN", "before_relaxation": {"source": "a calculated one, made by putting other elements into a structure from the Materials Project or the Crystallography Open Database and relaxing it with the learned potential PET-OMat", "space_group": "P-3m1", "cell": {"a": 5.582, "c": 8.158}, "sites": [["Rb", "1a", 0, 0, 0], ["Rb", "2d", "1/3", "2/3", 0.2426], ["Sc", "1b", 0, 0, 0.5], ["P", "2d", "1/3", "2/3", 0.712], ["O", "2d", "1/3", "2/3", 0.8998], ["O", "6i", 0.1807, 0.8193, 0.6479]]}}, "notes_on_the_results": {"notes": ["Through its 6 O, Sc shares corners with 6 P. Through its 4 O, P shares corners with 3 Sc. That count leaves out Rb.", "Another structure of this formula, one built by analogy with a form of K₃ScP₂O₈, in space group P-3, lies 1 meV per atom below the crystal, which counts as a tie, and has nearly the same volume.", "No moments survive from a start with parallel spins.", "The band gap is indirect, from A to Γ. The least direct gap lies at A."]}, "run_times": {"relaxation_and_ground_state": ["The learned potential PET-MAD, first guess at the structure, which DFT may not use (14 atoms): 11 s on 4 vCPUs (Intel Xeon).", "r²SCAN single point, 2 runs (14 atoms): 5 s (48 k-points, spin-polarised) and 31 s (240 k-points) on 4 vCPUs (AMD EPYC).", "r²SCAN relaxation (14 atoms, 48 k-points, 6 steps): 6 s on 16 vCPUs (AMD EPYC).", "r²SCAN single point with band energies, 2 runs (14 atoms, 48 k-points): 4 s (bands at 7 k-points) and 9 s (bands at 39 k-points) on 4 vCPUs (Intel Xeon 6975P-C).", "Together these used 5.6 vCPU-minutes."]}}